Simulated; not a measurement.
{"formula": "Ca2Ag3F7", "space_group": "Cmc2_1", "property": "band gap", "method": {"name": "HSE06, without phonons or spin–orbit coupling, but for the values that name the coupling", "program": "dft", "known_error": "In our tests on 80 compounds of Cu or Ag, HSE06 missed the measured gap by 0.35 eV on average, and was usually too narrow."}, "notes": ["Coordinates of k are in the reciprocal axes of the conventional cell."], "values": {"band_gap_eV": 3.3, "gap_type": "indirect", "valence_top_at": "zone-boundary point k = (0.5, 0.5, 0)", "conduction_bottom_at": "Γ", "least_direct_gap_eV": 3.38, "least_direct_gap_at": "Γ", "band_gap_with_spin_orbit_eV": 3.23}, "structure": {"cell": {"a": 21.08, "b": 5.689, "c": 6.081}, "sites": [["Ag", "4a", 0, 0.2208, 0], ["Ag", "8b", 0.2158, 0.3024, 0.1487], ["Ca", "8b", 0.102, 0.249, 0.5662], ["F", "4a", 0, 0.3799, 0.6209], ["F", "8b", 0.0698, 0.0548, 0.2684], ["F", "8b", 0.1393, 0.4509, 0.8585], ["F", "8b", 0.1951, 0.0802, 0.4679]], "relaxed_in": "r²SCAN", "starting_structure": "a calculated one from the Alexandria database"}, "ground_state": {"method": "r²SCAN", "program": "dft", "energy_above_hull_meV_per_atom": 74, "band_gap_eV": 1.86, "magnetic_order": "none"}, "notes_on_the_results": {"notes": ["The gap with spin–orbit coupling is HSE06's, less the 0.07 eV that the coupling takes from the gap in r²SCAN on this structure."]}, "run_times": {"this_property": ["HSE06 single point with band energies (24 atoms, 36 k-points, bands at 3 k-points): 51 s on 16 vCPUs (AMD EPYC).", "r²SCAN+SOC single point with band energies (24 atoms, 36 k-points, with a search for the band edges over many further k-points): 2.7 min on 16 vCPUs (AMD EPYC).", "Together these used 57 vCPU-minutes.", "Of these, the runs added for a study of the band edges with spin–orbit coupling (methods run: r²SCAN+SOC) used 43 vCPU-minutes.", "A calculation may also rest on runs that weren't added for it."]}}